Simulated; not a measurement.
{"formula": "K2LiPuCl5", "space_group": "Cmc2_1", "property": "Bader charges", "method": {"name": "r²SCAN+U (U = 1 eV on Pu), with Bader's analysis of the density", "program": "our DFT code", "known_error": "In our tests on over 100 crystals, our DFT code's and VASP's mean charges of an element differed by 0.01 e in the median, and by about 0.3 e at most, in perchlorates, where our DFT code's match a calculation with all the electrons."}, "notes": ["A Bader charge is not an oxidation state: in a salt it's usually smaller, and in an alloy it also counts how the atoms share the space.", "Our own script averages the atoms' charges, and gives any maximum of the density on a bond between two like atoms of a non-metal or metalloid to those atoms.", "The values leave out spin–orbit coupling.", "The remaining notes are on the crystal's structure and ground state.", "In our tests, r²SCAN+U put plutonium's dihalides, Pu₂Cl₅ and Pu₂Br₅ 40 to 110 meV per atom below mixtures of the metal and the trihalide. That is doubtful, since a study of the phase diagram of Pu and PuCl₃ found no lower chloride (Los Alamos report LADC-5728).", "The ground state's two gaps alone don't show whether spin–orbit coupling has inverted the bands.", "With spin–orbit coupling a gap in r²SCAN+U is usually too narrow, unless the bands are inverted, so it needn't be nearer the real one than the gap without.", "r²SCAN+U can choose the wrong magnetic order, or give one to a crystal that really has none."], "caution": "The crystal's structure or ground state is in some doubt; see the notes after the results.", "values": {"mean_charges_e": {"K": 0.87, "Li": 0.9, "Pu": 1.56, "Cl": -0.84}, "mean_basin_volumes_Å3": {"K": 21.7, "Li": 3.7, "Pu": 24.4, "Cl": 35.6}}, "structure": {"cell": {"a": 4.234, "b": 17.824, "c": 13.231}, "sites": [["K", "4a", 0, 0.1003, 0], ["K", "4a", 0, 0.1278, 0.3448], ["Li", "4a", 0, 0.4572, 0.2547], ["Pu", "4a", 0, 0.1968, 0.6488], ["Cl", "4a", 0, 0.0355, 0.672], ["Cl", "4a", 0, 0.2879, 1.0025], ["Cl", "4a", 0, 0.3196, 0.2974], ["Cl", "4a", 0, 0.354, 0.6698], ["Cl", "4a", 0, 0.4904, 0.9115]], "relaxed_in": "r²SCAN+U (U = 1 eV on Pu)", "starting_structure": "a calculated one from the Alexandria database"}, "ground_state": {"method": "r²SCAN+U", "program": "our DFT code", "energy_above_hull_meV_per_atom": 13, "magnetic_order": "ferromagnetic", "kind_of_order_is_decided_in_this_method": false}, "notes_on_the_results": {"notes": ["The remaining notes are on the crystal's structure and ground state.", "The lowest calculated mixture of competing phases rests on the fitted energy of Pu, with which that metal's compounds can be off by 1 eV for each of its atoms. Alloys and other metal-rich compounds of Pu are left out in r²SCAN+U, and one of them might lower the mixture.", "The ground state's moments on plutonium are the spins alone, without the orbital moments that spin–orbit coupling brings. The real moments on plutonium, and their order, may be quite different, or they may vanish.", "The magnetic order is undecided, since the lowest states are too close to rank with confidence."]}, "run_times": {"this_property": ["Our DFT code, r²SCAN+U single point with Bader charges (18 atoms, 96 k-points, spin-polarised): 91 s on 16 vCPUs (Intel Xeon)."]}}